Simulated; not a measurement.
{"subject": "Segregation of S in place of Ni to the coincidence interface of NiAl(110) with Ru(0001)", "series": ["Guests in place of Ni at the coincidence interface of NiAl(110) with Ru(0001), in which the guest changes", "S in place of Ni at the interfaces of NiAl (CsCl type), in which the other material or the faces that meet changes"], "method": "Plane-wave PAW r²SCAN, at a cutoff of 480 eV, with no spin–orbit coupling, zero-point energy or entropy. The periodic cell has 172 sites and one guest for every 0.93 nm² of the interface, 8.1 Å from its images. Its size is fixed, and its second interface, whose atoms are held, is 14.3 Å away across the NiAl. The learned potential PET-MAD proposed forms at the interface from 72 starts. r²SCAN relaxed 7 of those forms, mostly the likeliest to be lowest. The perfect crystal, in a cell of 128 sites, was searched likewise. Throughout, the perfect crystal included, the guest replaces one Ni atom. It may prefer another sort of site, which isn't compared here. A guest beside a vacancy wasn't tried, and a large one may lie lower there. Nor was it tried on the sites of the Ru or inside that, where it may lie lower. Relaxations ran to 0.015 eV/Å, looser than the program's default, on 4 k-points with a Gaussian smearing of 0.25 eV. Each energy is a single point on 25 k-points, at a smearing of 0.15 eV, with a search for lower electronic states, extrapolated to no smearing. In those the program solves a few k-points and interpolates to the rest, which isn't its default, and the search's trials take a coarser mesh. The other cells' meshes are about as dense. The other methods are such single points on r²SCAN's lowest structures, scaled to their own volume of NiAl: PBEsol (360 eV, lengths × 0.9993) and RPBE (360 eV, lengths × 1.0186). Neighbours are an element's atoms up to 1.25 times as far as its nearest. A segregation energy is a form's energy less that of the guest's lowest form in the perfect crystal, so a negative one means that the interface binds it. Whether the guest would dissolve or precipitate isn't tested.", "known_errors": "In our tests on 6 cases at interfaces, twice the area moved the lowest segregation energy by 0.04 eV on average (8% of the mean size, and at most 0.11 eV), and the change in the work of separation by 0.07 eV on average (8% of the mean size, and at most 0.18 eV). Harder searches on other potentials found a form over 0.05 eV lower, in the bulk or at the interface, in none of 20 random cases, and on the faces in 4 of 20. None of those tests had a compound wire or SiO2. ", "lab_check": "Too few measurements could be compared to pass or fail our segregation energies at interfaces. Against the only one, a loosely measured enthalpy at Al's interface with Al₂O₃, r²SCAN bound the guest too weakly, by 57% of the measured size.", "clean_interface": {"method": "r²SCAN", "surface_cells_of_wire_and_partner": [8, 15], "angle_between_their_shortest_lattice_vectors_deg": 30.0, "wire_strain_percent": 0, "partner_principal_strains_percent": [-0.2, -2.2], "wire_thickness_A": 14.3, "partner_thickness_A": 8.7, "wire_atoms_in_a_full_layer": 16, "wire_atoms_added_at_the_interface": 0, "wires_outer_layers": [{"atoms": 16, "spacing_from_the_partners_first_layer_A": 2.24}], "pairs_across_the_interface": {"Al-Ru": {"shortest_A": 2.43, "within_3.2_A": {"pairs_per_nm2": 25.9, "mean_A": 2.75}}, "Ni-Ru": {"shortest_A": 2.44, "within_3.24_A": {"pairs_per_nm2": 24.8, "mean_A": 2.77}}}, "work_of_separation_J_m2": 3.7, "work_of_parting_one_layer_within_the_wire_J_m2": 3.58, "found_by": "learned potentials' searches over translations and the number of the wire's formula units, with the lowest forms relaxed in r²SCAN. The orientation and termination were chosen, and the interface was kept sharp."}, "in_the_perfect_crystal": [{"form": "in place of Ni", "r²SCAN": {"site_without_the_guest": {"neighbours": "8 Al at a mean 2.48 Å and 6 Ni at a mean 2.86 Å", "Voronoi_volume_A3": 11.7}, "guest_to_neighbours_A": {"Al": [2.55, 2.55, 2.55, 2.55, 2.55, 2.55, 2.55, 2.55], "Ni": [2.95, 2.95, 2.95, 2.95, 2.95, 2.95]}, "guest_Voronoi_volume_A3": 12.8, "largest_move_of_the_host_A": 0.09, "guest_Bader_charge_e": -1.79}}], "at_the_interface": [{"form": "in place of Ni, 0.5 Å from the plane", "such_places_per_nm2": 1.08, "r²SCAN": {"site_without_the_guest": {"neighbours": "6 Al at a mean 2.50 Å, 1 Ru at a mean 2.44 Å and 4 Ni at a mean 2.76 Å", "Voronoi_volume_A3": 12.4}, "guest_off_that_site_A": 1.01, "guest_to_neighbours_A": {"Ni": [2.18], "Ru": [2.21, 2.33, 2.33], "Al": [2.54, 2.55, 2.66, 3.06, 3.07]}, "guest_Voronoi_volume_A3": 12.8, "largest_move_of_the_host_A": 0.32, "guest_Bader_charge_e": -1.05, "segregation_energy_eV": -1.94}}, {"form": "in place of Ni, 0.6 Å from the plane", "such_places_per_nm2": 1.08, "r²SCAN": {"site_without_the_guest": {"neighbours": "6 Al at a mean 2.51 Å, 3 Ni at a mean 2.71 Å and 3 Ru at a mean 2.70 Å", "Voronoi_volume_A3": 12.3}, "guest_off_that_site_A": 0.66, "guest_to_neighbours_A": {"Ru": [2.26, 2.3, 2.3], "Ni": [2.29], "Al": [2.55, 2.57, 2.69, 2.93, 2.94]}, "guest_Voronoi_volume_A3": 12.8, "largest_move_of_the_host_A": 0.18, "guest_Bader_charge_e": -1.05, "segregation_energy_eV": -1.9}}, {"form": "in place of Ni, 0.6 Å from the plane (the roomiest site)", "such_places_per_nm2": 1.08, "r²SCAN": {"site_without_the_guest": {"neighbours": "6 Al at a mean 2.51 Å, 3 Ru at a mean 2.85 Å and 3 Ni at a mean 2.69 Å", "Voronoi_volume_A3": 12.5}, "guest_off_that_site_A": 0.84, "guest_to_neighbours_A": {"Ni": [2.19], "Ru": [2.25, 2.36, 2.36], "Al": [2.54, 2.54, 2.64, 3.07, 3.07]}, "guest_Voronoi_volume_A3": 13.0, "largest_move_of_the_host_A": 0.25, "guest_Bader_charge_e": -1.08, "segregation_energy_eV": -1.89}}, {"form": "in place of Ni, 1.1 Å from the plane", "such_places_per_nm2": 1.08, "r²SCAN": {"site_without_the_guest": {"neighbours": "6 Al at a mean 2.50 Å, 3 Ni at a mean 2.73 Å and 3 Ru at a mean 2.67 Å", "Voronoi_volume_A3": 12.2}, "guest_off_that_site_A": 0.57, "guest_to_neighbours_A": {"Ru": [2.28, 2.31, 2.31], "Ni": [2.3], "Al": [2.55, 2.55, 2.68, 2.91, 2.91]}, "guest_Voronoi_volume_A3": 12.8, "largest_move_of_the_host_A": 0.26, "guest_Bader_charge_e": -1.06, "segregation_energy_eV": -1.72}}, {"form": "in place of Ni, 0.6 Å from the plane", "such_places_per_nm2": 1.08, "r²SCAN": {"site_without_the_guest": {"neighbours": "6 Al at a mean 2.48 Å, 1 Ru at a mean 2.45 Å and 4 Ni at a mean 2.71 Å", "Voronoi_volume_A3": 12.2}, "guest_off_that_site_A": 1.32, "guest_to_neighbours_A": {"Ni": [2.12], "Ru": [2.19, 2.45, 2.45], "Al": [2.5, 2.51, 2.57]}, "guest_Voronoi_volume_A3": 13.2, "largest_move_of_the_host_A": 0.45, "guest_Bader_charge_e": -1.12, "segregation_energy_eV": -1.61}}, {"form": "in place of Ni, 0.5 Å from the plane", "such_places_per_nm2": 1.08, "r²SCAN": {"site_without_the_guest": {"neighbours": "6 Al at a mean 2.45 Å, 3 Ru at a mean 2.71 Å and 4 Ni at a mean 2.91 Å", "Voronoi_volume_A3": 12.1}, "guest_off_that_site_A": 1.19, "guest_to_neighbours_A": {"Ni": [2.12], "Ru": [2.25, 2.25, 2.35], "Al": [2.47, 2.47, 2.63]}, "guest_Voronoi_volume_A3": 12.5, "largest_move_of_the_host_A": 0.3, "guest_Bader_charge_e": -1.12, "segregation_energy_eV": -1.54}}, {"form": "in place of Ni, 2.5 Å from the plane (the tightest site)", "such_places_per_nm2": 2.16, "r²SCAN": {"site_without_the_guest": {"neighbours": "8 Al at a mean 2.49 Å and 6 Ni at a mean 2.86 Å", "Voronoi_volume_A3": 11.8}, "guest_off_that_site_A": 0.63, "guest_to_neighbours_A": {"Al": [2.32, 2.33, 2.6, 2.61, 2.63, 2.65], "Ni": [2.41, 2.43]}, "guest_Voronoi_volume_A3": 12.9, "largest_move_of_the_host_A": 0.33, "guest_Bader_charge_e": -1.69, "segregation_energy_eV": -0.22}}], "lowest_form": {"segregation_energy_eV": {"r²SCAN": -1.94, "PBEsol": -1.86, "RPBE": -1.74}, "agreement": "The methods agree on the sign. In r²SCAN, PBEsol and RPBE the interface binds the guest. They span 0.20 eV, or 10% of the largest."}, "cohesion": {"method": "The cell is parted between its two materials by 13 Å of vacuum, with a dipole correction, and relaxed. The change in the work of separation is the guest's energy on the faces less that in its lowest form at the interface (Rice and Wang's measure), so a positive one strengthens it and a negative one embrittles it. This is ideal brittle parting, with no plasticity, and it matters only as far as the guest gathers there. r²SCAN relaxed 2 of the potential's forms on the faces. The two materials stay joined at the cell's second interface.", "lab_check": "This sort missed its lab check, of the sign of a guest's effect on adhesion. With the guest in the lowest form that counted on either face, r²SCAN (in some cases r²SCAN+rVV10) had the right sign in 12 of 13 cases where it lowers a measured adhesion, and in 6 of 11 where it raises one (3 of 11 before we found values on oxides' faces unsound, and stopped counting them). With the guest kept on the wire's face those were 9 of 13 and 9 of 11. Most of the measurements are loose, and a bare face can be far more reactive than a real one.", "doubts": ["Some of these results are doubtful; see the notes after them."], "with_the_guest_on_the_face_of_the_wire": {"form": "1.3 Å beyond the outermost plane of the face of NiAl, with one Ni site left empty 2.0 Å away", "r²SCAN": {"site_without_the_guest": {"neighbours": "6 Al at a mean 2.46 Å and 4 Ni at a mean 2.83 Å"}, "guest_off_that_site_A": 1.99, "guest_to_neighbours_A": {"Ni": [2.23], "Al": [2.38, 2.38]}, "largest_move_of_the_host_A": 0.19, "guest_Bader_charge_e": -1.3, "change_in_work_function_eV": 0.11, "segregation_energy_eV": -3.53}, "change_in_work_of_separation_eV_per_guest": {"r²SCAN": -1.59, "PBEsol": -1.16, "RPBE": -1.33}, "at_this_coverage": {"r²SCAN": {"J_m2": -0.27, "percent_of_the_clean_work": -7.4}}, "agreement": "The methods agree on the sign. In r²SCAN, PBEsol and RPBE it lowers the work of this parting, which isn't the easiest. They span 0.43 eV, or 27% of the largest."}, "with_the_guest_on_the_face_of_the_other_material": {"form": "1.7 Å beyond the outermost plane of the face of Ru, with one Ni site left empty on the other face", "r²SCAN": {"site_without_the_guest": {"neighbours": "6 Al at a mean 2.46 Å and 4 Ni at a mean 2.83 Å"}, "guest_to_neighbours_A": {"Ru": [2.3, 2.3, 2.3]}, "largest_move_of_the_host_A": 0.1, "guest_Bader_charge_e": -0.49, "change_in_work_function_eV": 0.06, "segregation_energy_eV": -4.19}, "change_in_work_of_separation_eV_per_guest": {"r²SCAN": -2.24, "PBEsol": -1.95, "RPBE": -1.99}, "at_this_coverage": {"r²SCAN": {"J_m2": -0.39, "percent_of_the_clean_work": -10.5}}, "agreement": "The methods agree on the sign. In r²SCAN, PBEsol and RPBE it lowers the work of separation of the interface. They span 0.29 eV, or 13% of the largest."}, "notes_on_the_results": {"doubts": ["The clean NiAl parts more easily within itself, so this isn't where the joint would break, and its own atoms may also gain by staying on the other face."]}}, "structure": {"about": "The lowest form at the interface, relaxed in r²SCAN, in Å, from the guest outwards. The interface is normal to z.", "cell": [[0.0, 8.099, 0.0], [-11.454, -4.05, 0.0], [-1.27, 0.0, 22.998]], "atoms": "S 0.00 0.00 0.00; Ni -2.08 0.00 -0.64; Ru 1.51 0.00 1.61; Ru -0.94 -1.33 1.66; Ru -0.93 1.33 1.66; Al -0.67 2.39 -0.56; Al -0.66 -2.39 -0.56; Al -0.58 -0.01 -2.59; Al 2.30 1.95 -0.54; Al 2.31 -1.96 -0.54; Al 2.23 -0.01 -2.58; Ni 0.83 2.08 -2.60; Ni 0.83 -2.09 -2.60; Ru 1.37 2.75 1.68; Ru 1.37 -2.75 1.68; Ru -3.26 0.00 1.62; Ni 3.74 -0.01 -0.61; Ru -0.14 0.00 3.80; Ni -2.03 2.01 -2.56; Ni -2.03 -2.02 -2.56; Al -3.58 1.88 -0.56; Al -3.58 -1.89 -0.56; Ni 1.06 4.04 -0.59; Ru 3.69 1.36 1.67; Ru 3.69 -1.36 1.67; Al -3.49 0.00 -2.62; Ru -0.88 -4.05 1.57; Ru -3.18 2.75 1.70; Ru -3.18 -2.76 1.71; Ru 2.13 1.35 3.78; Ru 2.13 -1.35 3.78; Ru -0.17 2.69 3.77; Ru -0.17 -2.69 3.77; Ni 0.82 -0.01 -4.59; Ru -2.47 1.34 3.77; Ru -2.47 -1.35 3.77; Ni -2.41 -4.05 -0.54; Al -0.64 -4.05 -2.65; Ni 3.67 1.99 -2.61; Ni 3.67 -2.00 -2.61; Ni -2.03 -0.01 -4.63; Al -0.61 2.02 -4.63; Al -0.61 -2.03 -4.63; Ni -5.07 0.00 -0.58; Al 2.27 4.04 -2.68; Al 5.08 1.98 -0.55; Al 5.08 -1.99 -0.54; Ni 3.70 4.04 -0.79; Al 2.25 2.02 -4.65; Al 2.25 -2.03 -4.65; Ru 3.69 4.05 1.67; Al 5.12 -0.01 -2.64; Ru 4.40 0.00 3.79; Ru -5.44 -1.34 1.68; Ru -5.44 1.34 1.68; Ni 3.68 -0.01 -4.63; Ni -4.93 2.01 -2.61; Ni -4.92 -2.02 -2.61; Ru 2.14 4.05 3.77; Al -3.48 -4.06 -2.68; Ru 1.37 0.00 5.92; Ru -2.44 -4.05 3.84; Ru -4.76 0.00 3.82; Al -3.46 2.01 -4.63; Al -3.46 -2.03 -4.63; Ru -0.94 1.34 5.92; Ru -0.94 -1.34 5.92; Ni 0.82 4.04 -4.65; Ni -4.88 -4.06 -0.73; Ru 4.43 2.71 3.77; Ni -2.04 -4.06 -4.66; Ru -4.75 -2.71 3.77; Ru 1.36 2.70 5.91; Ru 1.36 -2.71 5.92; Al -0.60 0.00 -6.65; Ru -3.23 0.00 5.87; Ni -4.90 -0.01 -4.65; Ni 0.83 2.02 -6.66; Ni 0.83 -2.03 -6.66; Al 2.26 0.00 -6.66; Al 5.12 4.04 -2.67; Ru -5.54 -4.05 1.65; Ru 3.66 -1.36 5.90; Ru 3.66 1.35 5.90; Ru -0.91 -4.05 5.88; Al 5.12 2.01 -4.65; Ni 3.70 4.04 -4.68; Al 5.12 -2.03 -4.65; Ni -2.03 2.02 -6.67; Ni -2.03 -2.03 -6.67; Ru -3.22 2.70 5.92; Ru -3.22 -2.71 5.92; Al -3.46 0.00 -6.66; Al -0.60 -4.05 -6.68; Ni -4.90 -4.06 -4.66; Ni 3.69 2.02 -6.67; Ni 3.69 -2.03 -6.68; Ru 4.43 5.39 3.77; Ru -0.17 0.00 8.01; Ru 3.63 4.05 5.92; Ru -4.75 -5.39 3.76; Al 2.25 4.05 -6.68; Ru -5.50 1.35 5.92; Ru -5.50 -1.36 5.92; Ru 2.12 1.33 8.01; Ru 2.12 -1.34 8.01; Al 5.12 0.00 -6.67; Ru -0.21 2.69 8.01; Ru -0.21 -2.70 8.01; Ru -2.51 1.32 7.99; Ru -2.51 -1.33 7.99; Ni -4.89 2.02 -6.67; Ni -4.89 -2.03 -6.67; Al -3.46 -4.05 -6.68; Ni 0.83 0.00 -8.67; Ni -2.03 0.00 -8.68; Al -0.60 2.03 -8.70; Al -0.60 -2.03 -8.70; Ru -5.54 -4.05 5.88; Ru 4.33 0.00 8.08; Al 2.27 2.02 -8.69; Al 2.27 -2.03 -8.69; Ru 2.05 4.05 8.03; Ru -2.42 -4.05 8.05; Al 5.13 4.05 -6.68; Ru -4.76 0.00 8.13; Ni 3.71 0.00 -8.70; Ru 4.43 2.76 8.00; Al -3.45 2.02 -8.70; Al -3.45 -2.03 -8.70; Ni 0.83 4.05 -8.73; Ru -4.77 -2.78 8.00; Ni -2.02 -4.05 -8.69; Ni -4.87 0.00 -8.68; Ni 3.70 4.05 -8.68; Al 5.14 2.02 -8.69; Al 5.14 -2.03 -8.69; Ni -0.44 0.00 10.44; Al 1.02 2.04 10.22; Al 1.02 -2.05 10.22; Ni 2.33 0.00 10.27; Ru 4.43 5.33 8.00; Al -1.81 2.16 10.21; Al -1.81 -2.17 10.21; Ni -3.03 0.00 10.23; Al -0.60 0.00 -10.66; Ru -4.77 -5.32 8.00; Ni -4.89 -4.05 -8.68; Al 2.28 0.00 -10.68; Ni 0.84 2.04 -10.73; Ni 0.84 -2.05 -10.73; Ni -0.31 4.05 10.26; Al 3.84 1.87 10.22; Al 3.84 -1.87 10.22; Ni -2.02 -2.02 -10.76; Ni -2.02 2.01 -10.76; Al -3.45 0.00 -10.74; Al -4.71 1.79 10.23; Al -4.71 -1.80 10.23; Ni 2.53 4.05 10.42; Al -0.62 -4.05 -10.76; Ni 3.72 2.00 -10.72; Ni 3.72 -2.01 -10.72; Ni -3.51 -4.05 10.28; Al 2.29 4.05 -10.70; Al -3.45 -4.05 -10.66; Al 5.16 0.00 -10.74; Ni -4.87 2.01 -10.75; Ni -4.88 -2.02 -10.76; Ni 5.07 4.05 10.25; Al 5.16 4.05 -10.65; Ni -5.95 -4.05 10.29"}, "run_times": ["relaxations with the learned potential PET-MAD, which propose the guest's sites, 3 runs (128 to 172 atoms): 94 to 373 s each on 16 vCPUs (AMD EPYC, Intel Xeon).", "r²SCAN relaxation, 13 runs (128 to 172 atoms): 86 to 605 s each on 8 vCPUs (AMD EPYC).", "r²SCAN single point, with a search for lower electronic states, in the DFT code, 3 runs (128 to 172 atoms): 30 to 83 s each on one H200.", "PBEsol stresses of the perfect crystal, for its lattice, in the DFT code (2 atoms): 5 s on 16 vCPUs (AMD EPYC).", "PBEsol single point, with a search for lower electronic states, in the DFT code, 2 runs (128 to 172 atoms): 20 to 34 s each on one H100.", "PBEsol single point, with a search for lower electronic states, in the DFT code, 4 runs (128 to 172 atoms): 56 to 2,422 s each on 16 vCPUs (AMD EPYC, Intel Xeon Platinum 8259CL).", "RPBE stresses of the perfect crystal, for its lattice, in the DFT code (2 atoms): 7 s on 16 vCPUs (AMD EPYC).", "RPBE single point, with a search for lower electronic states, in the DFT code, 2 runs (128 to 172 atoms): 20 to 24 s each on one H200.", "RPBE single point, with a search for lower electronic states, in the DFT code, 3 runs (128 to 172 atoms): 88 to 796 s each on 16 vCPUs (AMD EPYC).", "r²SCAN single point, with a search for lower electronic states, in the DFT code, 8 runs (172 atoms): 1,126 to 1,683 s each on 16 vCPUs (AMD EPYC, Intel Xeon).", "PBEsol single point, with a search for lower electronic states, in the DFT code (172 atoms): 24 s on one H200.", "r²SCAN relaxation (172 atoms): 15 s on one H200.", "r²SCAN relaxation, 3 runs (172 atoms): 244 to 952 s each on 16 vCPUs (AMD EPYC, Intel Xeon).", "r²SCAN single point, with a search for lower electronic states, in the DFT code, in which at least one calculation stopped for want of memory, 2 runs (172 atoms): 620 to 1,566 s each on 16 vCPUs (AMD EPYC, Intel Xeon).", "r²SCAN single point, with a search for lower electronic states, in the DFT code, 2 runs (172 atoms): 916 to 1,004 s each on 32 vCPUs (AMD EPYC).", "RPBE single point, with a search for lower electronic states, in the DFT code, 2 runs (172 atoms): 34 to 36 s each on one H100."]}